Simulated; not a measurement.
{"series": "Selective deposition: Co(iPr-amd)₂ [bis(N,N'-diisopropylacetamidinato)cobalt], after SiMe₃(NMe₂) [(dimethylamino)trimethylsilane], on two surfaces. The first is each member in turn, and the second is amorphous SiO₂ with 4.1 OH per nm²", "what_changes": "the first surface", "about": "These values are gathered from the members' own records, and the series may have further members that aren't given here. A pair of members is compared in the methods that have both. The methods disagree on it if two put it in opposite orders, each by more than any stated margin, and it's otherwise too close to tell if one is within that margin. Signs are counted likewise. A percentage is null where the mean size is within the margin. Agreement between methods doesn't show that they're right.", "quantities": [{"quantity": "the inhibitor's binding energy on the first clean surface less that on the second, in eV, which is negative where the first binds it more strongly", "methods_and_checks": ["Plane-wave PAW DFT, on periodic slabs. Learned potentials quenched any glass and proposed the poses and paths, and r²SCAN+rVV10 refined the lowest, so it gives the structures, bond lengths and charges. The other functionals' energies are single points on those structures, with hybrids only where the slab has a gap. A lower pose or path may exist, and only a few sorts of first reaction were searched. This method's transition states missed our check against measurements: r²SCAN+rVV10 put 18 of 19, mostly of small molecules on silicon and metals, lower against the gas than experiments do, and was off by 0.38 eV on average (76% of their mean size, or 3.7 decades in a rate at 250 °C), and rev-vdW-DF2 by 0.30 eV (59%). A second check judged r²SCAN+rVV10's mean errors by pass marks that we fixed beforehand. Its measurements are mostly of small molecules, and its desorptions mostly of weakly bound ones, near 200 K. The 55 free-energy barriers to desorption from metals were 22% off, mostly too high, which passes, but is no better than guessing one value for all (rev-vdW-DF2 was 30% off, mostly too low, and misses). Without Au and Ag r²SCAN+rVV10's error is 32%, which would miss. The 31 on bare oxides and graphite were 18% off, which passes (rev-vdW-DF2 was 29% off, and misses). The 20 prefactors of desorption were 1.5 decades off, mostly too high, which only just passes, but is no better than guessing one value for all. The 16 free-energy barriers to a first reaction on metals were 26% off, mostly too low, which misses (rev-vdW-DF2 was 26% off, mostly too low, and misses). The 14 free-energy barriers to a layer's decomposition on metals were 51% off, mostly too high, which misses, and is no better than guessing one value for all (rev-vdW-DF2 was 50% off, and misses). The worst was four times too high, in a perfect layer that left its fragments no free site, and 3 more layers gave no value. The 10 chances that a precursor reacts at a collision were 4.2 decades off, too high in 8, which misses, and is no better than guessing one value for all (rev-vdW-DF2 was 4.0 decades off, too high in 8, and misses). About half of those references are our estimates from the dose that saturates a face, whereas the calculation is for its best site. The 12 chances that H₂ or CH₄ reacts at a collision with a metal were 1.6 decades off, too high in 12, which passes (rev-vdW-DF2 was 1.0 decades off, too high in 10, and passes). The 43 full layers' densities were 27% off, which misses. On metals the outcome was right for 42 of 43 molecules that react on heating, and 18 of 27 that leave whole, which misses. Another 5 of its slowest cases hadn't ended. No rate was checked for a precursor of Mo, Ru or Hf, on a native oxide, or for any precursor on a layer. These are calculated steps on ideal slabs, and no forecast of whether or where a film grows, even where the methods agree. A rule that we built on such steps called 22 of 50 published cases of selective deposition rightly (44%), where always saying “no selectivity” gets 25."], "members": [{"member": "bare Cu(111)", "r²SCAN+rVV10": 0.15, "rev-vdW-DF2": 0.4, "optB88-vdW": 0.49}, {"member": "bare Ru(0001)", "r²SCAN+rVV10": -0.37, "rev-vdW-DF2": -0.04, "optB88-vdW": 0.14}, {"member": "bare TiN(100)", "r²SCAN+rVV10": -0.13, "rev-vdW-DF2": 0.08, "optB88-vdW": 0.14}], "agreement": {"margin": 0.05, "all methods": {"on_each_member's_sign": {"agree": 1, "disagree": 2}, "on_each_pair's_order": {"agree": 2, "disagree": 0, "too_close_to_tell": 1}}, "rev-vdW-DF2 against r²SCAN+rVV10": {"on_each_member's_sign": {"agree": 1, "disagree": 1, "too_close_to_tell": 1}, "on_each_pair's_order": {"agree": 3, "disagree": 0}, "mean_difference": 0.263, "mean_absolute_difference_as_percent_of_the_mean_size": 121.5, "mean_absolute_difference_in_changes_between_members_as_percent_of_their_mean_size": 23.1}, "optB88-vdW against r²SCAN+rVV10": {"on_each_member's_sign": {"agree": 1, "disagree": 2}, "on_each_pair's_order": {"agree": 2, "disagree": 0, "too_close_to_tell": 1}, "mean_difference": 0.373, "mean_absolute_difference_as_percent_of_the_mean_size": 172.3, "mean_absolute_difference_in_changes_between_members_as_percent_of_their_mean_size": 46.2}}}]}